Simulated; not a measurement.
{"formula": "In5Sb", "space_group": "Amm2", "property": "Bader charges", "method": {"name": "r²SCAN, with Bader's analysis of the density", "program": "our DFT code", "known_error": "In our tests on over 100 crystals, our DFT code's and VASP's mean charges of an element differed by 0.01 e in the median, and by about 0.3 e at most, in perchlorates, where our DFT code's match a calculation with all the electrons."}, "notes": ["Sites are numbered by element in the order of the structure's list, and are given only where an element's atoms differ by 0.05 e or more.", "A Bader charge is not an oxidation state: in a salt it's usually smaller, and in an alloy it also counts how the atoms share the space.", "Our own script averages the atoms' charges, and gives any maximum of the density on a bond between two like atoms of a non-metal or metalloid to those atoms.", "Electrons between the atoms, as in an electride, count as an atom's unless the density has a maximum there.", "The values leave out spin–orbit coupling."], "values": {"mean_charges_e": {"In": 0.11, "Sb": -0.55}, "charges_of_unlike_sites_e": {"In1": 0.11, "In2": 0.0, "In3": 0.2, "In4": 0.12}, "mean_basin_volumes_Å3": {"In": 26.4, "Sb": 32.4}}, "structure": {"cell": {"a": 6.413, "b": 4.208, "c": 12.203}, "sites": [["In", "2a", 0, 0, 0], ["In", "2a", 0, 0, 0.3158], ["In", "2b", 0.5, 0, 0.3342], ["In", "4c", 0.251, 0, 0.6645], ["Sb", "2b", 0.5, 0, 0.0164]], "relaxed_in": "r²SCAN", "starting_structure": "a calculated one from the Alexandria database"}, "ground_state": {"method": "r²SCAN", "program": "our DFT code", "energy_above_hull_meV_per_atom": 97, "magnetic_order": "none"}, "notes_on_the_results": {"notes": ["The remaining notes are on the crystal's structure and ground state.", "The crystal's relaxation began in space group Cm with 6 atoms in the primitive cell, and ended within 0.03 Å of the higher symmetry of space group Amm2."]}, "run_times": {"this_property": ["Our DFT code, r²SCAN single point with Bader charges (6 atoms, 540 k-points): 70 s on 4 vCPUs (Intel Xeon)."]}}